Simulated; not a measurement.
{"material": "amorphous SiO₂/largely crystalline HfO₂ with an oxide layer of Po, at 10.9×10¹⁴ cations/cm²", "family": "thinner and thicker dipole layers between amorphous silica and largely crystalline hafnia", "design": {"dopant": "Po", "codopant": null, "share": 50, "cations": 12}, "added_cations_1e14_per_cm2": {"Po": 10.88}, "method": "Learned potentials made this structure. NEP89 quenched the two films, and PET-MAD relaxed them, and then, with every mass set to 25 u, melted the middle of the stack at 5000 K, held it at 3200 K for 4.5 ps, cooled it to 1400 K in 9 ps and then to 100 K, and relaxed it. r²SCAN at 500 eV (PAW, Γ point, dipole correction) then relaxed it for up to 12 steps, towards 0.12 eV/Å. Atoms tagged 0 stayed where the potentials put them, and those tagged 2 moved as one body. The undoped stacks' and crystalline oxides' values were calculated beforehand in the DFT code, with the same PAW files. A threshold shift is the vacuum step of a blank, which is the same stack with a layer of HfO₂, less this stack's. The blank's layer has as many cations as this one. What HSE06 adds to the blank is taken from a blank with eight. No cell was tested for whether bonds still join the silica to the hafnia.", "check_against_measurements": "At this dose the method failed its check. With La, Al and Y, mean shifts from the blank were 0.37 V off, where predicting no shift gives 0.29, though the three came out in the measured order. From the stack with no layer, which wasn't the check's zero, they were 0.20 V off. The measured values were interpolated or scaled from other doses, and the other elements and quantities are unchecked at this one. No measured shift was compared for Po.", "limits": "There is no silicon channel, gate metal or fixed charge, and the layer was put at the interface by hand. The potentials have no explicit long-range electrostatics. PET-MAD's energies favour large dipoles more than r²SCAN's do, so it probably exaggerates differences between layers. The slab's free faces can set its gap. The melt's height is fixed by an assumed volume for each oxide, which the added thickness mostly repeats.", "note": "This is one small glass. Its step scatters from glass to glass by 0.6 to 1.2 V, depending on the layer, so only the mean of many is a prediction. A state's shares are as the DFT code divides it among the atoms, and another division would give other shares.", "zero_of_the_shifts": "The blank only adds HfO₂ to HfO₂, which should shift nothing, yet its vacuum step lies 0.41 ± 0.05 V from that of the stack with no layer, for an unknown cause. So the zero of these shifts is unsure by about that much, and those from the blank were mostly more negative than the measured ones.", "threshold_shift_of_all_cells_V": {"mean": -0.994, "standard_error": 0.062, "cells": 125, "mean_from_the_stack_with_no_layer": -0.578}, "r2SCAN": {"vacuum_step_hafnia_less_silica_eV": -1.462, "slab_gap_eV": 3.513, "highest_filled_state_shares": {"O": 0.85, "Si": 0.01, "Hf": 0.01, "Po": 0.13}, "lowest_empty_state_shares": {"O": 0.5, "Si": 0.01, "Hf": 0.05, "Po": 0.44}, "threshold_shift_V": -0.86, "largest_force_left_eV_per_angstrom": 4.638, "dopants": {"Po": {"effective_coordination_number": 4.48, "oxygen_bond_angstrom": 2.152, "share_of_its_oxygens_on_Si": 0.32, "share_of_its_oxygens_on_Hf": 0.46}}, "Si_O_Si_bridges": 41, "oxygens_on_one_Si": 14, "O_O_bonds": 0}, "structure_from_the_learned_potentials": {"cell_angstrom": [10.5, 10.5, 31.0], "elements": "O O O O O Si Si O Si Si Si Si O O O O O O Si O O O Si O Si Si O Si Si O O O O O O Si O O O O Si O O O O Si Si Si O O O Si Si Si O O O O O O O Si O O O Si O O Si Si O O Hf Hf O Hf Hf O Hf O O O O O Hf O O O O Hf O O Hf Hf Hf Hf Hf O Hf O O Hf Hf O O O O O O O O Hf O O Hf O Hf O O O O O Hf O O Hf O O O O O Hf O O O O Hf O Hf O O O Hf O O Po O O Po O Po Po O O O O O Po Po O O Po O O O O Po O O O Po O O Po O O Po O O Po", "tags": "111000101010110100111100010011000101110011101011010100111101110001110000212121122211121111122121111122212111222222222221211111122122211121121222111111111111111111111111111111111111", "positions_angstrom": [[7.398, 0.354, 9.971], [1.458, 7.784, 9.804], [7.745, 5.936, 14.169], [3.056, 2.138, 5.227], [9.836, 2.84, 7.52], [6.588, 8.017, 8.477], [8.149, 4.796, 13.079], [6.633, 6.939, 7.273], [2.914, 8.212, 9.299], [5.746, 5.693, 6.785], [5.614, 4.163, 11.189], [9.728, 3.36, 5.966], [9.581, 9.534, 10.352], [3.352, 5.29, 17.504], [7.892, 8.933, 8.322], [2.718, 2.177, 10.82], [4.562, 0.267, 6.394], [6.863, 2.815, 7.46], [5.181, 7.099, 10.982], [0.36, 3.026, 11.849], [7.489, 1.482, 12.338], [6.409, 7.414, 9.959], [1.737, 2.535, 6.061], [1.404, 1.349, 7.137], [3.181, 6.99, 6.64], [0.628, 6.366, 9.923], [0.522, 5.616, 8.469], [4.098, 9.515, 7.261], [9.749, 8.288, 11.398], [1.66, 9.81, 14.719], [2.936, 9.624, 8.413], [5.341, 8.984, 8.15], [10.031, 4.957, 6.091], [0.912, 0.555, 12.038], [1.696, 6.51, 6.239], [1.146, 1.828, 11.085], [3.936, 8.091, 10.56], [9.714, 6.95, 10.431], [3.284, 7.019, 8.275], [5.412, 4.876, 8.146], [3.962, 1.866, 11.819], [0.49, 1.678, 9.627], [4.83, 5.526, 10.838], [1.871, 3.975, 6.829], [4.697, 3.288, 12.231], [6.883, 3.196, 5.865], [0.579, 4.557, 12.35], [4.12, 1.521, 17.29], [3.531, 8.483, 6.138], [1.286, 4.524, 13.811], [0.426, 2.668, 5.105], [5.699, 8.698, 13.398], [5.512, 3.273, 8.26], [0.095, 1.511, 8.092], [2.552, 2.033, 17.412], [7.346, 1.328, 15.187], [1.245, 5.388, 11.093], [9.585, 5.193, 12.487], [6.562, 4.777, 5.736], [5.744, 3.201, 9.868], [5.095, 1.011, 11.038], [8.613, 10.086, 9.181], [9.449, 0.382, 7.995], [4.343, 6.039, 6.06], [8.344, 2.953, 5.258], [6.6, 0.501, 11.388], [7.02, 4.523, 11.933], [5.511, 7.316, 12.542], [0.892, 5.282, 6.931], [4.426, 1.811, 6.018], [4.299, 2.592, 7.441], [5.72, 2.302, 5.17], [7.364, 1.774, 25.465], [0.363, 2.965, 21.691], [2.111, 0.631, 25.884], [0.318, 8.001, 21.688], [3.863, 1.781, 25.464], [9.067, 9.454, 22.169], [9.034, 0.199, 20.37], [2.108, 5.884, 25.892], [0.36, 3.034, 23.886], [9.111, 8.324, 25.834], [5.677, 9.472, 22.236], [5.665, 1.661, 22.036], [5.651, 0.24, 20.625], [5.616, 0.631, 25.888], [5.849, 4.864, 18.578], [5.612, 4.179, 22.221], [1.988, 1.641, 21.776], [7.41, 2.724, 21.836], [0.188, 1.525, 19.674], [0.358, 5.56, 24.078], [3.858, 7.034, 25.462], [0.173, 1.437, 17.627], [9.111, 9.692, 24.355], [5.672, 5.457, 20.571], [7.381, 8.057, 21.747], [9.162, 1.636, 21.819], [9.085, 5.418, 20.461], [10.434, 6.849, 19.777], [9.108, 5.882, 25.895], [0.36, 1.777, 25.465], [5.612, 9.696, 24.359], [0.118, 9.355, 20.176], [5.61, 5.887, 25.892], [6.269, 9.697, 12.261], [3.941, 1.444, 20.25], [2.091, 4.04, 22.315], [7.363, 0.309, 24.067], [5.61, 3.073, 25.839], [9.112, 3.069, 25.848], [2.11, 9.698, 24.356], [2.108, 8.326, 25.828], [0.36, 8.286, 23.875], [7.361, 7.032, 25.464], [0.36, 0.313, 24.069], [9.11, 4.442, 24.373], [7.37, 3.032, 23.886], [5.607, 8.327, 25.834], [3.396, 1.14, 13.131], [3.862, 8.286, 23.876], [4.174, 6.786, 19.919], [3.779, 2.923, 21.767], [2.086, 6.986, 21.472], [5.424, 2.023, 18.109], [7.088, 3.175, 18.413], [8.922, 2.612, 17.548], [7.366, 8.281, 23.878], [3.86, 5.559, 24.079], [2.003, 7.746, 18.202], [3.864, 0.312, 24.072], [5.611, 4.447, 24.37], [2.113, 3.072, 25.839], [7.346, 6.631, 20.286], [9.071, 4.175, 22.238], [9.05, 0.045, 18.068], [0.359, 7.034, 25.461], [5.568, 6.941, 22.037], [3.855, 7.993, 21.71], [9.11, 0.626, 25.886], [9.174, 6.873, 21.992], [7.363, 5.558, 24.078], [2.108, 4.445, 24.368], [3.863, 3.034, 23.882], [8.24, 8.034, 16.71], [7.559, 9.934, 16.623], [6.853, 8.551, 14.577], [8.322, 3.46, 14.016], [2.243, 0.175, 20.334], [10.468, 6.513, 16.667], [10.426, 8.103, 18.071], [2.492, 5.738, 19.353], [7.31, 1.529, 19.974], [0.834, 3.88, 17.132], [0.455, 8.368, 12.47], [1.118, 10.102, 17.462], [4.434, 1.845, 15.707], [8.943, 1.408, 13.884], [5.199, 5.812, 16.781], [4.05, 9.418, 20.289], [4.098, 10.397, 17.516], [9.461, 4.664, 16.609], [7.371, 4.037, 20.316], [8.429, 8.185, 12.373], [4.436, 4.553, 15.212], [0.324, 1.981, 15.486], [2.329, 9.69, 12.9], [6.766, 3.838, 16.417], [4.319, 9.097, 14.114], [0.228, 4.249, 20.241], [8.83, 7.794, 14.367], [3.849, 4.279, 20.302], [2.113, 9.445, 22.131], [5.854, 3.023, 14.792], [4.628, 7.831, 16.907], [7.319, 9.48, 20.232], [2.938, 8.989, 16.548], [9.046, 10.003, 15.152], [8.601, 5.032, 18.369], [2.0, 3.234, 15.478]]}, "structure_after_r2SCAN": {"cell_angstrom": [10.5, 10.5, 31.0], "elements": "O O O O O Si Si O Si Si Si Si O O O O O O Si O O O Si O Si Si O Si Si O O O O O O Si O O O O Si O O O O Si Si Si O O O Si Si Si O O O O O O O Si O O O Si O O Si Si O O Hf Hf O Hf Hf O Hf O O O O O Hf O O O O Hf O O Hf Hf Hf Hf Hf O Hf O O Hf Hf O O O O O O O O Hf O O Hf O Hf O O O O O Hf O O Hf O O O O O Hf O O O O Hf O Hf O O O Hf O O Po O O Po O Po Po O O O O O Po Po O O Po O O O O Po O O O Po O O Po O O Po O O Po", "tags": "111000101010110100111100010011000101110011101011010100111101110001110000212121122211121111122121111122212111222222222221211111122122211121121222111111111111111111111111111111111111", "positions_angstrom": [[7.348, 0.327, 9.945], [1.4, 7.858, 9.761], [7.635, 5.845, 14.13], [3.056, 2.138, 5.227], [9.836, 2.84, 7.52], [6.588, 8.017, 8.477], [8.023, 4.731, 12.992], [6.633, 6.939, 7.273], [2.886, 8.214, 9.276], [5.746, 5.693, 6.785], [5.475, 4.143, 11.113], [9.728, 3.36, 5.966], [9.558, 9.575, 10.319], [2.924, 5.096, 16.568], [7.892, 8.933, 8.322], [2.608, 2.118, 10.619], [4.562, 0.267, 6.394], [6.863, 2.815, 7.46], [5.095, 7.035, 10.922], [0.5, 3.145, 11.94], [7.227, 1.376, 12.35], [6.341, 7.357, 9.932], [1.737, 2.535, 6.061], [1.404, 1.349, 7.137], [3.181, 6.99, 6.64], [0.577, 6.433, 9.874], [0.522, 5.616, 8.469], [4.098, 9.515, 7.261], [9.568, 8.272, 11.3], [1.458, 9.84, 14.537], [2.936, 9.624, 8.413], [5.341, 8.984, 8.15], [10.031, 4.957, 6.091], [0.764, 0.626, 12.015], [1.696, 6.51, 6.239], [1.064, 1.898, 11.064], [3.871, 8.074, 10.565], [9.615, 6.984, 10.271], [3.284, 7.019, 8.275], [5.412, 4.876, 8.146], [3.879, 1.745, 11.547], [0.313, 1.79, 9.652], [4.655, 5.481, 10.748], [1.871, 3.975, 6.829], [4.551, 3.174, 12.052], [6.883, 3.196, 5.865], [0.519, 4.723, 12.359], [3.826, 1.447, 16.988], [3.531, 8.483, 6.138], [1.146, 4.928, 13.83], [0.426, 2.668, 5.105], [5.48, 8.631, 13.272], [5.512, 3.273, 8.26], [0.095, 1.511, 8.092], [2.322, 2.104, 17.121], [7.222, 1.234, 15.122], [1.185, 5.54, 11.102], [9.439, 5.186, 12.358], [6.562, 4.777, 5.736], [5.749, 3.185, 9.843], [4.995, 0.949, 10.715], [8.577, 10.118, 9.153], [9.449, 0.382, 7.995], [4.343, 6.039, 6.06], [8.344, 2.953, 5.258], [6.444, 0.451, 11.29], [6.831, 4.535, 11.91], [5.414, 7.185, 12.496], [0.892, 5.282, 6.931], [4.426, 1.811, 6.018], [4.299, 2.592, 7.441], [5.72, 2.302, 5.17], [6.942, 1.63, 24.885], [-0.004, 2.847, 21.138], [1.689, 0.486, 25.304], [-0.144, 7.958, 21.158], [3.441, 1.637, 24.884], [8.658, 9.326, 21.59], [8.654, 0.15, 19.868], [1.686, 5.74, 25.312], [-0.062, 2.89, 23.306], [8.689, 8.18, 25.253], [5.25, 9.339, 21.624], [5.264, 1.53, 21.462], [5.219, 0.176, 20.019], [5.193, 0.486, 25.307], [5.367, 4.874, 17.962], [5.176, 4.053, 21.61], [1.625, 1.492, 21.342], [7.003, 2.639, 21.268], [-0.069, 1.531, 19.295], [-0.064, 5.415, 23.497], [3.436, 6.89, 24.882], [-0.044, 1.418, 17.154], [8.689, 9.548, 23.775], [5.201, 5.396, 19.997], [6.934, 7.979, 21.169], [8.766, 1.54, 21.328], [8.63, 5.367, 19.9], [10.0, 6.816, 19.199], [8.686, 5.738, 25.315], [-0.062, 1.633, 24.885], [5.19, 9.551, 23.779], [-0.249, 9.305, 19.649], [5.188, 5.742, 25.311], [5.952, 9.634, 12.092], [3.516, 1.374, 19.658], [1.7, 3.935, 21.73], [6.941, 0.165, 23.487], [5.188, 2.928, 25.259], [8.689, 2.925, 25.267], [1.688, 9.554, 23.776], [1.685, 8.181, 25.248], [-0.062, 8.141, 23.295], [6.939, 6.887, 24.884], [-0.062, 0.168, 23.489], [8.688, 4.297, 23.792], [6.948, 2.888, 23.306], [5.185, 8.182, 25.254], [3.409, 0.943, 12.838], [3.439, 8.142, 23.296], [3.702, 6.681, 19.451], [3.384, 2.789, 21.205], [1.622, 6.749, 20.825], [5.174, 1.948, 17.716], [6.791, 3.172, 17.868], [8.658, 2.619, 17.311], [6.943, 8.137, 23.297], [3.438, 5.414, 23.499], [1.668, 7.585, 17.749], [3.442, 0.168, 23.491], [5.188, 4.302, 23.789], [1.69, 2.928, 25.259], [6.898, 6.571, 19.708], [8.65, 4.057, 21.618], [8.798, 0.019, 17.679], [-0.063, 6.889, 24.881], [5.165, 6.816, 21.512], [3.483, 7.932, 21.129], [8.687, 0.481, 25.305], [8.73, 6.772, 21.426], [6.94, 5.414, 23.498], [1.686, 4.301, 23.788], [3.44, 2.89, 23.302], [7.952, 7.97, 16.546], [7.284, 9.86, 16.367], [6.665, 8.554, 14.421], [8.197, 3.351, 13.839], [1.77, 0.102, 19.807], [10.11, 6.553, 16.027], [10.137, 8.072, 17.532], [1.809, 5.647, 19.148], [6.98, 1.46, 19.468], [0.623, 4.1, 16.981], [0.218, 8.348, 12.434], [0.969, 10.15, 17.199], [4.103, 1.721, 15.386], [8.931, 1.351, 13.891], [4.912, 5.731, 16.115], [3.628, 9.338, 19.742], [3.86, 10.332, 17.222], [9.293, 4.538, 16.196], [6.938, 4.003, 19.749], [8.202, 8.125, 12.175], [4.151, 4.266, 14.528], [-0.254, 2.163, 15.281], [2.11, 9.655, 12.731], [6.41, 3.739, 15.917], [4.073, 8.941, 13.98], [-0.015, 4.355, 19.801], [8.629, 7.72, 14.223], [3.337, 4.202, 19.742], [1.677, 9.201, 21.574], [5.578, 2.704, 14.371], [4.352, 7.628, 16.716], [6.926, 9.423, 19.642], [2.748, 8.901, 16.265], [8.893, 9.916, 15.048], [8.209, 5.049, 17.807], [2.149, 3.775, 15.487]]}, "run_times": ["melt and quench of 2 cells with the learned potential PET-MAD, 64 runs (180 atoms): 2,282 to 5,614 s each on 4 vCPUs (AMD EPYC, Intel Xeon).", "r²SCAN relaxation, 125 runs (180 atoms): 620 to 2,383 s each on 16 vCPUs (AMD EPYC, Intel Xeon).", "HSE06 single point, 4 runs (180 atoms): 995 to 1,113 s each on 16 vCPUs (AMD EPYC)."]}